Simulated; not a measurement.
{"formula": "MnCoRhSb", "space_group": "F-43m", "property": "magnetic ground state among collinear orders", "method": {"name": "r²SCAN", "program": "dft", "known_error": "On metals of V to Ni other than oxides and halides in our tests, it told rightly whether a magnet has a net moment or is an antiferromagnet in 82 of 96, made strong magnets' net moments 14% too large on average, and gave moments to 13 of 22 that have no magnetic order. Its competing phases and elements may have used any of our builds. Put on one zero, their energies agreed within 0.13 meV per atom in nine of ten, but about one magnetic run in fifty ended in another state."}, "notes": ["The moments are spins alone, and a site's is that within a sphere whose radius is about 0.4 of its atom's shortest bond.", "The values with spin–orbit coupling rest on a further run, with no atom moved and the spins started along c. All the others leave it out.", "The polarisation is averaged over about 0.1 eV.", "r²SCAN puts the magnetic metals Cr, Fe and Co too low in energy beside many of their compounds, so one that has been made can seem unstable, most of all where that element is among its competing phases.", "r²SCAN can give a metal moments that are too large, or that the real one lacks, and can choose the wrong order."], "caution": "Some of these results are doubtful; see the notes after them.", "structure": {"cell": {"a": 6.168}, "sites": [["Mn", "4a", 0, 0, 0], ["Co", "4c", 0.25, 0.25, 0.25], ["Rh", "4d", 0.75, 0.75, 0.75], ["Sb", "4b", 0.5, 0.5, 0.5]], "relaxed_in": "r²SCAN", "starting_structure": "a calculated one from the Open Quantum Materials Database"}, "values": {"magnetic_order": "ferromagnetic", "kind_of_order_is_decided_in_this_method": true, "net_moment_μB_per_formula_unit": 6.0, "magnetisation_T": 1.19, "site_moments_μB": {"Mn": 3.88, "Co": 1.61, "Rh": 0.53}, "spin_polarisation_at_fermi_level_percent": 100, "whole_band_gap_of_the_insulating_spin_eV": 0.7, "with_spin_orbit": {"sizes_of_spin_moments_μB": {"Mn": 3.88, "Co": 1.61, "Rh": 0.53}, "net_spin_moment_μB_per_formula_unit": 6.0}, "without_it_on_the_same_k_points": {"sizes_of_spin_moments_μB": {"Mn": 3.88, "Co": 1.61, "Rh": 0.53}, "net_spin_moment_μB_per_formula_unit": 6.0}, "list_of_orders": [{"order": "parallel spins", "energy_meV_per_magnetic_atom": 0}, {"order": "spins opposed in 1/4 of the Co–Mn pairs at 2.67 Å, none of the Mn–Mn pairs at 4.36 Å and half of the Co–Co pairs at 4.36 Å", "energy_meV_per_magnetic_atom": 77}, {"order": "spins opposed in 1/4 of the Co–Mn pairs at 2.67 Å, half of the Mn–Mn pairs at 4.36 Å and none of the Co–Co pairs at 4.36 Å", "energy_meV_per_magnetic_atom": 108}, {"order": "Co opposed to Mn (spins opposed in all of the Co–Mn pairs at 2.67 Å, none of the Mn–Mn pairs at 4.36 Å and none of the Co–Co pairs at 4.36 Å)", "energy_meV_per_magnetic_atom": 289}]}, "measured": ["Measured on CoRhMnSb (alloy, F-43m): saturation moment per atom 1.375 μB (5 K, SQUID magnetometry)."], "ground_state": {"method": "r²SCAN", "program": "dft", "energy_above_hull_meV_per_atom": 49}, "notes_on_the_results": {"notes": ["By their coarse meshes of k-points, the list's energies can be several meV off.", "This is the lowest state found from ten collinear starts. The list's distances and energies, per Mn or Co atom, are from rougher runs with fewer k-points, on the structure relaxed from parallel spins. With the two compared states relaxed and with the full k-points, the best other state of short period (spins opposed in 1/4 of the Co–Mn pairs at 2.67 Å, half of Mn–Mn at 4.36 Å and half of Co–Co at 4.36 Å) lies 193 meV per Mn or Co atom higher. An order that turns over less often, as with two layers up and two down, or unevenly, as with one spin in four, lies closer to parallel spins, at +76 meV per Mn or Co atom with the full k-points, but isn't counted as the best other state. At least one more order whose period is longer than the shortest in its direction lies closer too, and isn't counted either. The list leaves out further states, from +150 up.", "It is a half-metal, with its gap in the minority spin."]}}